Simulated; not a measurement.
{"property": "formation energy and charge levels of a defect in a 2D semiconductor or insulator", "host": "monolayer MoTe₂ (2H)", "formula": "MoTe2", "defect": "Mn on a site of Mo beside an adatom of H", "symbol": "Mn_Mo–H_ad", "series": ["Atoms on a site of Mo, beside an adatom of H, in monolayer MoTe₂, with what is put in changing", "Monolayers with Mn on the site of a cation beside H as an adatom, with the host changing"], "method": "Plane-wave PAW DFT in our DFT code, on a free-standing monolayer that repeats only in its plane, with no symmetry and no vibrations. r²SCAN+rVV10 made 133 rough relaxations in a cell of 36 sites at one k-point, from different sites, remade bonds, random moves and net spins, and from the lowest neutral shapes among 120 relaxations in the learned potential PET-MAD and in another. r²SCAN+rVV10 relaxed the lowest few at each charge in the main cell of 108 sites at Γ, and HSE06, which has no dispersion here, relaxed the lowest few of those, and each charge's shape at the next. r²SCAN+rVV10 also tried HSE06's lowest. rev-vdW-DF2 relaxed only r²SCAN+rVV10's lowest, or failing that HSE06's. Each of these three functionals has its own lattice, which is held. Forces were brought under 0.025 eV/Å. The charges from −2 to +2 were tried. The screened hybrid is a single point on HSE06's structure. It is r²SCAN with a share of exact exchange that follows the sheet's calculated screening, from 5% at short range to 100% at long range. Spin–orbit coupling is only in the values that name it, which are single points with any moment along the normal. Each listed charge's lowest state in the main cell was tested by our DFT code's search for lower electronic states. A charged cell is corrected to a lone defect by our own form of the dielectric-slab correction (after Komsa and others, Phys. Rev. X 4, 031044), with r²SCAN+rVV10's static polarisabilities and the far atoms' potentials.", "lab_check_and_known_error": "This kind missed its lab check for levels, sites and ionisation energies, and passed it for the type of doping. The levels were measured by tunnelling in Mo and W dichalcogenides on substrates, while these sheets are free, and are themselves uncertain by 0.1 to 0.35 eV. With spin–orbit shifts added, HSE06's one-electron levels missed 21 measured depths by 0.30 eV on average (14% of the gap, against a mark of 10%), mostly by being shallower, and ordered 87% of clearly different pairs rightly. Its charge transition levels missed 12 by 0.29 eV (15%), the screened hybrid's by 0.27 (14%), and both ordered only 55% rightly. HSE06 had the measured type of doping in 24 of 26 cases, and the site, shape or spin in 10 of 14, some of them measured on thicker crystals, and two hosts' ionisation energies missed by 3% on average. Before doubtful measurements were set aside those were 25 of 29, 10 of 15 and, for three hosts, 6%. No formation energy was checked against a measurement. In r²SCAN+rVV10, and mostly in Mo and W dichalcogenides, a cell about twice as large moved formation energies and levels by 0.02 eV on average (under 1% of the mean energy or gap), though a shallow carrier's can move by 0.2. In that functional VASP repeated 49 formation energies to 0.02 eV on average (0.7% of their mean size), and 99 levels to under 0.01 eV (0.3% of the gap). In 59 cases from across this kind, a search with three times the starts found an HSE06 state that was over 0.1 eV lower (4% of a typical gap) at 10 of 195 charges, by up to 0.85 eV, though at none in a Mo or W dichalcogenide.", "definitions": "A defect counts as named while its guests stay near their sites and no other atom leaves its own by most of a bond. Other defects of the same atoms, such as swaps, weren't searched in full. Charge transition levels are thermodynamic, between the lowest shapes and spins found at each charge, and include the weakly screened energy of charging a sheet in vacuum. Of the band gaps, only the screened hybrid's and G₀W₀'s have that energy too, so a level just beyond another method's edge (a negative depth) can be inside a free sheet's gap. The screened hybrid's depths can be a few tenths of an eV too large, as its gap is mostly wider than G₀W₀'s and lacks spin–orbit coupling. A substrate or a dielectric would narrow the gap, and make donors and acceptors shallower. A carrier spreads over the cell if its mean weight on the outer half of the atoms is over 60% of that on all. A charge that is only such a carrier isn't counted, and a method that doesn't hold a charge has no value for its levels. A defect that is positive at mid-gap acts as a donor, and one that is negative as an acceptor, while a neutral one may still be a deep trap. There two charges are given where a level lies within 0.1 eV, and a neutral defect's spread carrier counts as given up. The screening length is 2π times the in-plane polarisability. One-electron levels are Kohn–Sham eigenvalues above that method's valence band, aligned by the far atoms with no charge correction. They're among the ten bands on either side of the last filled one, less those that spread over the cell. Without spin or spin–orbit coupling each holds two electrons. HSE06's solid reservoirs have r²SCAN+rVV10's cells, which are scaled to its own minimum unless they hold layers, chains or molecules. In a limit that is rich in one of the host's elements, the monolayer sets the other's, and no further compound is considered. A method in which the monolayer is unstable against its elements has no such limits. Heights count from the bent sheet, and nearest atoms are in Å from the defect's middle, with z along the normal. Moments are Hirshfeld's. A small v is a vacancy.", "notes": ["The functionals differ over magnetic metals, and HSE06 suits them least, so formation energies from metallic Mn are less sure, though the levels don't rest on that. In HSE06, r²SCAN+rVV10 and rev-vdW-DF2 that metal has 4.0, 2.8 and 0.5 μB, and a cohesion of 2.3, 3.3 and 4.0 eV an atom.", "In HSE06 and r²SCAN+rVV10 neutral Mn_Mo–H_ad is metastable, since the same atoms are lower as another defect, which is described at the end. No barrier between them was calculated, and no other neutral value is of that form.", "Mn_Mo–H_ad(+1) has opposed moments in HSE06, which favours them, so it may be a broken-symmetry stand-in for the true spin state. Its largest moment is 3.8 μB there, and 3.3 in r²SCAN+rVV10.", "Mn_Mo–H_ad(+1) ended with other moments in rev-vdW-DF2 than it started with.", "Mn_Mo–H_ad(0) has opposed moments in HSE06, which favours them, so it may be a broken-symmetry stand-in for the true spin state. Its largest moment is 3.8 μB there, and 3.3 in r²SCAN+rVV10.", "Mn_Mo–H_ad(0) ended with other moments in rev-vdW-DF2 than it started with.", "Mn_Mo–H_ad(-1) has opposed moments in HSE06, which favours them, so it may be a broken-symmetry stand-in for the true spin state. Its largest moment is 3.8 μB there, and 3.4 in r²SCAN+rVV10.", "Mn_Mo–H_ad(-2) has opposed moments in HSE06, which favours them, so it may be a broken-symmetry stand-in for the true spin state. Its largest moment is 3.9 μB there, and 3.6 in r²SCAN+rVV10.", "In HSE06 the level to the charge +2 lies well inside the valence band, and isn't listed."], "host_values": {"lattice_constants_Å": {"HSE06": [3.512], "r²SCAN+rVV10": [3.54], "rev-vdW-DF2": [3.538]}, "bonds_in_HSE06_Å": {"Mo–Te": [2.7]}, "band_gap_eV": {"HSE06": 1.57, "screened hybrid": 1.9, "r²SCAN+rVV10": 1.17, "rev-vdW-DF2": 1.11, "r²SCAN+rVV10 with spin–orbit coupling": 1.04, "G₀W₀ from r²SCAN, on HSE06's structure": 1.67}, "valence_band_from_the_vacuum_eV": {"HSE06": -5.22, "screened hybrid": -5.4, "r²SCAN+rVV10": -5.08, "rev-vdW-DF2": -5.08, "r²SCAN+rVV10 with spin–orbit coupling": -4.95}, "static_screening_length_in_r²SCAN+rVV10_Å": 67.6, "carriers_trapped_by_the_perfect_sheet": {"about": "In the same cells and methods, the sheet with no defect was searched for a pair of holes or of electrons that traps itself, from joined atoms and broken bonds, and in HSE06 for a single carrier, from a few distortions. A positive depth means that they are lower trapped than in the band, and a negative one that the state is metastable. No barrier to trapping was calculated, and none of this was checked against a measurement.", "states": [{"carriers": "an electron", "structure_in_HSE06": "No bond is made or broken. The largest moment is 0.78 μB, on Mo.", "transition": "(0/-1)", "below_the_conduction_band_eV": {"HSE06": -0.06, "screened hybrid": 0.02}}, {"carriers": "two electrons", "structure_in_HSE06": "No bond is made or broken. The largest moment is 0.80 μB, on Mo.", "transition": "(0/-2)", "below_the_conduction_band_eV": {"HSE06": -0.33, "screened hybrid": -0.24}}]}, "formation_energy_eV_per_formula_unit": {"HSE06": -1.0, "r²SCAN+rVV10": -0.66, "rev-vdW-DF2": -0.53}}, "formation_energy_when_neutral_eV": {"caution": "Some of these results are doubtful; see the notes after them.", "from α-Mn, H₂ gas and bcc Mo": {"HSE06": 1.72, "r²SCAN+rVV10": 1.55, "rev-vdW-DF2": 2.02}, "on the two limits": "They are lower bounds, since a guest's own compounds with the host's elements may form first, which can raise them by several eV.", "Mo-rich, with Mn from α-Mn and H from H₂ gas": {"HSE06": 1.72, "r²SCAN+rVV10": 1.55, "rev-vdW-DF2": 2.02}, "Te-rich, with Mn from α-Mn and H from H₂ gas": {"HSE06": 0.72, "r²SCAN+rVV10": 0.89, "rev-vdW-DF2": 1.49}, "notes_on_the_results": {"caution": ["At the charge 0 the same atoms were 0.5 eV lower as another defect, in HSE06, which isn't counted."]}}, "energy_to_part_it_into_its_two_neutral_defects_eV": {"HSE06": 1.13, "r²SCAN+rVV10": 0.92, "rev-vdW-DF2": 0.61}, "charge_with_the_Fermi_level_at_mid_gap": {"HSE06": "0 or -1", "screened hybrid": "0", "r²SCAN+rVV10": "0", "rev-vdW-DF2": "0"}, "charges_stable_within_the_gap": {"HSE06": [1, 0, -1], "screened hybrid": [1, 0, -1]}, "charge_transition_levels": [{"transition": "(+1/0)", "caution": "Some of these results are doubtful; see the notes after them.", "from_the_vacuum_eV": {"HSE06": -4.9, "screened hybrid": -4.84, "r²SCAN+rVV10": -4.89, "rev-vdW-DF2": -4.89, "r²SCAN+rVV10 with spin–orbit coupling": -4.87}, "above_the_valence_band_eV": {"HSE06": 0.32, "screened hybrid": 0.56, "r²SCAN+rVV10": 0.19, "rev-vdW-DF2": 0.19, "r²SCAN+rVV10 with spin–orbit coupling": 0.08}, "below_the_conduction_band_eV": {"HSE06": 1.25, "screened hybrid": 1.34, "r²SCAN+rVV10": 0.99, "rev-vdW-DF2": 0.92, "r²SCAN+rVV10 with spin–orbit coupling": 0.96}, "notes_on_the_results": {"caution": ["At the charge +1 the same atoms were 0.7 eV lower as another defect, in r²SCAN+rVV10's rough search, which isn't counted. At the charge 0 the same atoms were 0.5 eV lower as another defect, in HSE06, which isn't counted."]}}, {"transition": "(0/-1)", "caution": "Some of these results are doubtful; see the notes after them.", "from_the_vacuum_eV": {"HSE06": -4.36, "screened hybrid": -4.3, "r²SCAN+rVV10": -4.33, "rev-vdW-DF2": -4.29, "r²SCAN+rVV10 with spin–orbit coupling": -4.31}, "above_the_valence_band_eV": {"HSE06": 0.85, "screened hybrid": 1.1, "r²SCAN+rVV10": 0.74, "rev-vdW-DF2": 0.79, "r²SCAN+rVV10 with spin–orbit coupling": 0.64}, "below_the_conduction_band_eV": {"HSE06": 0.71, "screened hybrid": 0.8, "r²SCAN+rVV10": 0.43, "rev-vdW-DF2": 0.32, "r²SCAN+rVV10 with spin–orbit coupling": 0.4}, "notes_on_the_results": {"caution": ["At the charge 0 the same atoms were 0.5 eV lower as another defect, in HSE06, which isn't counted. At the charge -1 the same atoms were 0.4 eV lower as another defect, in r²SCAN+rVV10's rough search, which isn't counted."]}}, {"transition": "(-1/-2)", "caution": "Some of these results are doubtful; see the notes after them.", "from_the_vacuum_eV": {"HSE06": -3.4, "screened hybrid": -3.31, "r²SCAN+rVV10": -3.36, "rev-vdW-DF2": -3.32, "r²SCAN+rVV10 with spin–orbit coupling": -3.34}, "above_the_valence_band_eV": {"HSE06": 1.82, "screened hybrid": 2.09, "r²SCAN+rVV10": 1.72, "rev-vdW-DF2": 1.76, "r²SCAN+rVV10 with spin–orbit coupling": 1.6}, "below_the_conduction_band_eV": {"HSE06": -0.25, "screened hybrid": -0.19, "r²SCAN+rVV10": -0.55, "rev-vdW-DF2": -0.65, "r²SCAN+rVV10 with spin–orbit coupling": -0.56}, "notes_on_the_results": {"caution": ["In HSE06 and the screened hybrid the perfect sheet's own level for trapped electrons is deeper than this one or within 0.2 eV of it, so in this step the defect holds them little better, if at all. At the charge -1 the same atoms were 0.4 eV lower as another defect, in r²SCAN+rVV10's rough search, which isn't counted. At the charge -2 the same atoms were 0.3 eV lower as another defect, in r²SCAN+rVV10's rough search, though against the neutral state the counted one then gained most of that in the main cell."]}}], "agreement_of_the_methods": "HSE06, r²SCAN+rVV10 and rev-vdW-DF2 agree on the sign of the formation energy from the elements, and span 0.47 eV, or 23% of the largest. HSE06, screened hybrid, r²SCAN+rVV10 and rev-vdW-DF2 agree on its charge at mid-gap, though a level lies close to there. From the vacuum, the 4 functionals' (+1/0) levels span 0.06 eV, or 4% of HSE06's gap. From the vacuum, the 4 functionals' (0/-1) levels span 0.07 eV, or 4% of HSE06's gap. From the vacuum, the 4 functionals' (-1/-2) levels span 0.09 eV, or 6% of HSE06's gap.", "states": [{"charge": 1, "method": "HSE06", "net_spin_μB": 1, "structure": "One Mn lies 0.14 Å along the normal and 0.39 Å sideways from a site of Mo, with 6 Te at 2.63 (×2), 2.66 (×2), 2.74 and 3.28 Å and 2 Mo at 3.28 Å. One H lies 1.34 Å beyond the sheet's outer plane of atoms, leaning from its nearest atom, with 1 Te at 1.69 Å. The Mn and the H are 4.94 Å apart.", "largest_moments_μB": ["Mn 3.77", "Mo -0.49", "Mo -0.49", "Mo -0.40", "Mo -0.40", "Mo -0.38", "Mo -0.38"], "Bader_charges_e": ["Mn +0.80", "H -0.22"], "one_electron_levels_in_the_gap_eV": {"HSE06": ["0.96: up, empty, 64% on Mo, 32% on Te", "1.02: up, empty, 69% on Mo, 26% on Te", "1.11: up, empty, 56% on Mo, 38% on Te, 6% on Mn", "1.26: up, empty, 66% on Te, 17% on Mo, 16% on Mn", "1.21: down, empty, 75% on Mo, 23% on Te", "1.37: down, empty, 58% on Mo, 35% on Te, 5% on Mn", "1.55: down, empty, 61% on Mo, 38% on Te"], "r²SCAN+rVV10 with spin–orbit coupling": ["0.47 (×2): empty", "0.71: empty", "0.83: empty", "0.90: empty", "0.99: empty"]}, "charge_correction_eV": 0.66, "nearest_atoms": ["Mn 1.59 0.91 -0.13", "H -1.59 -0.91 3.19", "Te -0.63 -0.37 1.91", "Te -0.47 -0.28 -1.49", "Te 3.12 -0.36 -1.86", "Te 1.26 2.87 -1.86", "Te 3.05 -0.30 1.73", "Te 1.27 2.78 1.73", "Te -4.13 -0.32 1.89", "Te -2.33 -3.42 1.89", "Mo 4.86 0.69 -0.05", "Mo 3.03 3.85 -0.05", "Mo -2.41 0.72 0.12", "Mo -0.55 3.82 0.00", "Mo 3.04 -2.39 0.00", "Mo -0.58 -2.46 0.12", "Te -2.27 2.79 1.84", "Te 1.29 -3.37 1.84", "Te 4.78 2.76 -1.82", "Te 4.77 2.75 1.72"], "next_states_found": [{"higher_by_eV": {"HSE06": 0.12}, "net_spin_μB": 3, "structure": "One Mn lies 0.17 Å along the normal and 0.50 Å sideways from a site of Mo, with 5 Te at 2.60, 2.63 (×2), 2.66 and 2.75 Å and 2 Mo at 3.15 and 3.25 Å. From it, that site's other neighbours are 1 Te at 3.37 Å. One H lies 1.35 Å beyond the sheet's outer plane of atoms, leaning from its nearest atom, with 1 Te at 1.69 Å. The Mn and the H are 5.04 Å apart. Its moments are opposed (a broken-symmetry state), so this isn't a true gap between multiplets."}, {"higher_by_eV": {"HSE06": 0.24}, "net_spin_μB": 5, "structure": "One Mn lies 0.19 Å along the normal and 0.58 Å sideways from a site of Mo, with 5 Te at 2.62 (×2), 2.64 (×2) and 2.77 Å and 2 Mo at 3.13 Å. From it, that site's other neighbours are 1 Te at 3.46 Å. One H lies 1.37 Å beyond the sheet's outer plane of atoms, leaning from its nearest atom, with 1 Te at 1.69 Å. The Mn and the H are 5.12 Å apart."}]}, {"charge": 0, "method": "HSE06", "net_spin_μB": 2, "structure": "One Mn lies 0.15 Å along the normal and 0.48 Å sideways from a site of Mo, with 5 Te at 2.62 (×2), 2.65 (×2) and 2.76 Å and 2 Mo at 3.21 and 3.26 Å. From it, that site's other neighbours are 1 Te at 3.33 Å. One H lies 1.34 Å beyond the sheet's outer plane of atoms, leaning from its nearest atom, with 1 Te at 1.69 Å. The Mn and the H are 4.99 Å apart.", "largest_moments_μB": ["Mn 3.78", "Mo 0.74", "Mo -0.61", "Mo -0.50", "Mo -0.43", "Mo -0.42", "Mo -0.37"], "Bader_charges_e": ["Mn +0.80", "H -0.23"], "one_electron_levels_in_the_gap_eV": {"HSE06": ["0.21: up, filled, 64% on Mo, 33% on Te", "1.00: up, empty, 67% on Mo, 29% on Te", "1.22: up, empty, 56% on Mo, 38% on Te, 6% on Mn", "1.32: up, empty, 66% on Te, 18% on Mn, 16% on Mo", "0.15: down, filled, 67% on Mo, 30% on Te", "1.28: down, empty, 69% on Mo, 28% on Te", "1.53: down, empty, 58% on Mo, 38% on Te"], "r²SCAN+rVV10 with spin–orbit coupling": ["0.12: filled", "0.19: filled", "0.52: empty", "0.81: empty", "0.89: empty"]}, "nearest_atoms": ["Mn 1.60 0.94 -0.14", "H -1.60 -0.94 3.19", "Te -0.65 -0.44 1.89", "Te -0.47 -0.34 -1.46", "Te 1.22 2.86 -1.88", "Te 3.07 -0.42 -1.85", "Te 1.24 2.76 1.73", "Te 2.99 -0.34 1.71", "Te -4.16 -0.37 1.88", "Te -2.40 -3.49 1.91", "Mo 2.96 3.85 -0.06", "Mo 4.84 0.61 -0.05", "Mo -0.58 3.76 -0.01", "Mo -2.44 0.67 0.11", "Mo -0.67 -2.54 0.13", "Mo 3.05 -2.47 0.00", "Te 4.73 2.70 -1.80", "Te -2.30 2.73 1.83", "Te 1.25 -3.42 1.82", "Te 4.71 2.70 1.69"], "next_states_found": [{"higher_by_eV": {"HSE06": 0.12}, "net_spin_μB": 4, "structure": "One Mn lies 0.17 Å along the normal and 0.55 Å sideways from a site of Mo, with 5 Te at 2.60, 2.62 (×2), 2.65 and 2.77 Å and 2 Mo at 3.13 and 3.19 Å. From it, that site's other neighbours are 1 Te at 3.41 Å. One H lies 1.36 Å beyond the sheet's outer plane of atoms, leaning from its nearest atom, with 1 Te at 1.69 Å. The Mn and the H are 5.06 Å apart. Its moments are opposed (a broken-symmetry state), so this isn't a true gap between multiplets."}, {"higher_by_eV": {"HSE06": 0.17}, "net_spin_μB": 0, "structure": "One Mn lies 0.16 Å along the normal and 0.48 Å sideways from a site of Mo, with 5 Te at 2.62 (×2), 2.64, 2.66 and 2.77 Å and 2 Mo at 3.22 and 3.28 Å. From it, that site's other neighbours are 1 Te at 3.37 Å. One H lies 1.35 Å beyond the sheet's outer plane of atoms, leaning from its nearest atom, with 1 Te at 1.69 Å. The Mn and the H are 5.02 Å apart. Its moments are opposed (a broken-symmetry state), so this isn't a true gap between multiplets."}]}, {"charge": -1, "method": "HSE06", "net_spin_μB": 3, "structure": "One Mn lies 0.16 Å along the normal and 0.55 Å sideways from a site of Mo, with 5 Te at 2.61 (×2), 2.63 (×2) and 2.78 Å and 2 Mo at 3.19 Å. From it, that site's other neighbours are 1 Te at 3.37 Å. One H lies 1.35 Å beyond the sheet's outer plane of atoms, leaning from its nearest atom, with 1 Te at 1.69 Å. The Mn and the H are 5.02 Å apart.", "largest_moments_μB": ["Mn 3.79", "Mo 0.74", "Mo 0.73", "Mo -0.64", "Mo -0.64", "Mo -0.33", "Mo -0.33"], "Bader_charges_e": ["Mn +0.80", "H -0.25"], "one_electron_levels_in_the_gap_eV": {"HSE06": ["0.11: up, filled, 70% on Mo, 29% on Te", "0.35: up, filled, 62% on Mo, 32% on Te, 5% on Mn", "1.24: up, empty, 54% on Mo, 39% on Te, 6% on Mn", "1.40: up, empty, 65% on Te, 18% on Mn, 16% on Mo", "0.11: down, filled, 67% on Mo, 30% on Te", "0.22: down, filled, 67% on Mo, 30% on Te", "1.48: down, empty, 64% on Mo, 33% on Te"], "r²SCAN+rVV10 with spin–orbit coupling": ["0.08: filled", "0.15: filled", "0.19: filled", "0.28: filled", "0.87: empty"]}, "charge_correction_eV": 0.63, "nearest_atoms": ["Mn 1.62 0.93 -0.15", "H -1.62 -0.93 3.21", "Te -0.72 -0.42 1.87", "Te -0.52 -0.30 -1.42", "Te 1.15 2.85 -1.87", "Te 3.04 -0.43 -1.87", "Te 1.17 2.74 1.71", "Te 2.96 -0.36 1.71", "Te -4.26 -0.40 1.91", "Te -2.47 -3.49 1.91", "Mo 2.91 3.85 -0.06", "Mo 4.79 0.60 -0.06", "Mo -0.75 -2.54 0.13", "Mo -2.57 0.61 0.12", "Mo -0.64 3.84 -0.01", "Mo 3.01 -2.47 -0.01", "Te 4.66 2.69 -1.80", "Te 4.65 2.68 1.68", "Te -2.35 2.73 1.81", "Te 1.19 -3.41 1.81"], "next_states_found": [{"higher_by_eV": {"HSE06": 0.07}, "net_spin_μB": 5, "structure": "One Mn lies 0.16 Å along the normal and 0.57 Å sideways from a site of Mo, with 5 Te at 2.60 (×2), 2.63 (×2) and 2.79 Å and 2 Mo at 3.11 and 3.21 Å. From it, that site's other neighbours are 1 Te at 3.42 Å. One H lies 1.37 Å beyond the sheet's outer plane of atoms, leaning from its nearest atom, with 1 Te at 1.69 Å. The Mn and the H are 5.06 Å apart. Its moments are opposed (a broken-symmetry state), so this isn't a true gap between multiplets."}, {"higher_by_eV": {"HSE06": 0.17}, "net_spin_μB": 1, "structure": "One Mn lies 0.18 Å along the normal and 0.55 Å sideways from a site of Mo, with 5 Te at 2.62 (×2), 2.64 (×2) and 2.77 Å and 2 Mo at 3.21 Å. From it, that site's other neighbours are 1 Te at 3.43 Å. One H lies 1.36 Å beyond the sheet's outer plane of atoms, leaning from its nearest atom, with 1 Te at 1.69 Å. The Mn and the H are 5.08 Å apart. Its moments are opposed (a broken-symmetry state), so this isn't a true gap between multiplets."}]}, {"charge": -2, "method": "HSE06", "net_spin_μB": 4, "structure": "One Mn lies 0.14 Å along the normal and 0.50 Å sideways from a site of Mo, with 6 Te at 2.62 (×2), 2.65 (×2), 2.83 and 3.29 Å and 2 Mo at 3.21 and 3.29 Å. One H lies 1.33 Å beyond the sheet's outer plane of atoms, leaning from its nearest atom, with 1 Te at 1.70 Å. The Mn and the H are 4.93 Å apart.", "largest_moments_μB": ["Mn 3.92", "Mo 0.75", "Mo 0.74", "Mo -0.65", "Mo -0.59", "Mo -0.55", "Mo 0.52"], "Bader_charges_e": ["Mn +0.86", "H -0.26"], "one_electron_levels_in_the_gap_eV": {"HSE06": ["0.15: up, filled, 69% on Mo, 30% on Te", "0.25: up, filled, 66% on Mo, 30% on Te", "0.81: up, filled, 51% on Mo, 43% on Te, 6% on Mn", "1.48: up, empty, 66% on Te, 18% on Mn, 16% on Mo", "0.20: down, filled, 64% on Mo, 32% on Te", "0.43: down, filled, 63% on Mo, 33% on Te"], "r²SCAN+rVV10 with spin–orbit coupling": ["0.24 (×2): filled", "0.31: filled", "0.40: filled", "0.76: filled"]}, "charge_correction_eV": 2.57, "nearest_atoms": ["Mn 1.59 0.90 -0.14", "H -1.59 -0.90 3.17", "Te -0.73 -0.40 1.80", "Te -0.59 -0.32 -1.48", "Te 3.04 -0.42 -1.88", "Te 2.96 -0.35 1.72", "Te 1.14 2.87 -1.85", "Te 1.17 2.76 1.69", "Te -2.48 -3.47 1.91", "Te -4.27 -0.38 1.91", "Mo 4.79 0.63 -0.06", "Mo 2.95 3.90 -0.05", "Mo -0.77 -2.54 0.11", "Mo -2.61 0.63 0.11", "Mo 3.02 -2.46 -0.02", "Mo -0.63 3.89 -0.02", "Te 4.66 2.72 -1.81", "Te 1.18 -3.38 1.79", "Te -2.34 2.74 1.79", "Te 4.65 2.71 1.70"], "next_states_found": [{"higher_by_eV": {"HSE06": 0.08}, "net_spin_μB": 2, "structure": "One Mn lies 0.19 Å along the normal and 0.65 Å sideways from a site of Mo, with 5 Te at 2.62 (×2), 2.65 (×2) and 2.82 Å and 2 Mo at 3.16 and 3.19 Å. From it, that site's other neighbours are 1 Te at 3.47 Å. One H lies 1.35 Å beyond the sheet's outer plane of atoms, leaning from its nearest atom, with 1 Te at 1.70 Å. The Mn and the H are 5.12 Å apart. Its moments are opposed (a broken-symmetry state), so this isn't a true gap between multiplets."}, {"higher_by_eV": {"HSE06": 0.11}, "net_spin_μB": 2, "structure": "One Mn lies 0.17 Å along the normal and 0.51 Å sideways from a site of Mo, with 5 Te at 2.62 (×3), 2.66 and 2.80 Å and 2 Mo at 3.20 and 3.31 Å. From it, that site's other neighbours are 1 Te at 3.38 Å. One H lies 1.35 Å beyond the sheet's outer plane of atoms, leaning from its nearest atom, with 1 Te at 1.70 Å. The Mn and the H are 5.04 Å apart. Its moments are opposed (a broken-symmetry state), so this isn't a true gap between multiplets."}]}], "lowest_neutral_shapes_of_the_search": [{"method": "r²SCAN+rVV10, roughly, in the small cell", "above_the_lowest_eV": 0.0, "net_spin_μB": 2, "structure": "One Mn lies 0.16 Å along the normal and 0.46 Å sideways from a site of Mo, with 6 Te at 2.60, 2.62 (×2), 2.64, 2.72 and 3.31 Å and 2 Mo at 3.25 Å. One H lies 1.33 Å beyond the sheet's outer plane of atoms, leaning from its nearest atom, with 1 Te at 1.70 Å. The Mn and the H are 4.99 Å apart."}, {"method": "r²SCAN+rVV10, roughly, in the small cell", "above_the_lowest_eV": 0.23, "net_spin_μB": 6, "structure": "One Mn lies 0.21 Å along the normal and 0.63 Å sideways from a site of Mo, with 5 Te at 2.60 (×2), 2.62 (×2) and 2.79 Å and 2 Mo at 3.10 Å. From it, that site's other neighbours are 1 Te at 3.50 Å. One H lies 1.39 Å beyond the sheet's outer plane of atoms, leaning from its nearest atom, with 1 Te at 1.70 Å. The Mn and the H are 5.16 Å apart."}, {"method": "r²SCAN+rVV10, roughly, in the small cell", "above_the_lowest_eV": 0.27, "net_spin_μB": 2, "structure": "One Mn lies 0.17 Å sideways from a site of Mo, with 6 Te at 2.64 (×5) and 2.69 Å and 2 Mo at 3.45 and 3.47 Å. One H lies 0.01 Å beyond the sheet's outer plane of atoms, in line with a site of Mo along the normal, with 1 Mo at 1.71 Å. The Mn and the H are 4.22 Å apart."}, {"method": "r²SCAN+rVV10, roughly, in the small cell", "above_the_lowest_eV": 0.61, "net_spin_μB": 4, "structure": "One Mn lies 0.18 Å sideways from a site of Mo, with 6 Te at 2.62 (×2), 2.67, 2.70 (×2) and 2.71 Å and 2 Mo at 3.46 and 3.48 Å. One H lies 0.03 Å beyond the sheet's outer plane of atoms, bridging two atoms, with 1 Mo at 1.74 Å and 1 Te at 1.98 Å. The Mn and the H are 4.41 Å apart."}], "the_same_neutral_atoms_as_another_defect": {"lower_by_eV": {"HSE06": 0.54, "r²SCAN+rVV10": 0.67}, "method": "HSE06", "net_spin_μB": 2, "structure": "One Mn lies 0.22 Å sideways from a site of Mo, with 6 Te at 2.65 (×2), 2.69 (×2) and 2.75 (×2) Å and 2 Mo at 3.41 and 3.47 Å. One H lies in the sheet's middle plane, bridging two atoms, with 2 Mo at 1.87 Å. The Mn and the H are 2.54 Å apart."}, "run_times": ["r²SCAN+rVV10 single point in our DFT code (36 atoms): 14 s on 4 vCPUs (AMD EPYC).", "r²SCAN+rVV10 rough relaxations of the search, up to eight in turn, in our DFT code, 23 runs (37 atoms): 57 to 1,420 s each on 4 vCPUs (AMD EPYC 9755).", "relaxations with a learned potential, and not DFT (37 atoms): 3 s on one shared H100.", "relaxations with the learned potential PET-MAD, and not DFT (37 atoms): 95 s on 16 vCPUs (AMD EPYC).", "r²SCAN+rVV10 single point in our DFT code, 7 runs (108 to 109 atoms): 46 to 645 s each on 16 vCPUs (AMD EPYC, AMD EPYC 9755, Intel Xeon 6975P-C).", "r²SCAN+rVV10 relaxation in our DFT code, 23 runs (109 atoms): 365 to 1,492 s each on 16 vCPUs (AMD EPYC 9755, Intel Xeon 6975P-C, Intel Xeon Platinum 8488C).", "HSE06 single point in our DFT code (108 atoms): 408 s on 16 vCPUs (AMD EPYC).", "HSE06 relaxation in our DFT code, 26 runs (109 atoms): 27 to 62 s each on one H100.", "r²SCAN+rVV10 search for a lower electronic state in our DFT code, 6 runs (109 atoms): 842 to 3,279 s each on 16 vCPUs (AMD EPYC 9755, Intel Xeon 6975P-C).", "HSE06 search for a lower electronic state in our DFT code, 6 runs (109 atoms): 90 to 246 s each on one H100.", "screened hybrid single point in our DFT code (108 atoms): 43 s on one H200.", "screened hybrid single point with a search for a lower electronic state in our DFT code, 5 runs (109 atoms): 174 to 221 s each on one H100.", "rev-vdW-DF2 single point in our DFT code (108 atoms): 52 s on 16 vCPUs (AMD EPYC).", "rev-vdW-DF2 relaxation with a search for a lower electronic state in our DFT code, 5 runs (109 atoms): 518 to 949 s each on 16 vCPUs (AMD EPYC 9755, Intel Xeon 6975P-C).", "r²SCAN+rVV10 spin–orbit single point in our DFT code (108 atoms): 17 s on one H100.", "r²SCAN+rVV10 spin–orbit single point with a search for a lower electronic state in our DFT code, 5 runs (109 atoms): 65 to 85 s each on one H100."]}